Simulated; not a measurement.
{"step": "N2H4* → 2 NH2*", "face": "HfN(100)", "about": "Part of a network of reactions for the thermal atomic layer deposition of HfN on itself. The slab was cut from the crystal at rev-vdW-DF2's lattice (a = 4.529 Å), and is 6.9 Å thick, with its lowest 50% of atoms held and Hf and N outermost. In rev-vdW-DF2 it had the lowest surface energy of 6 endings with the film's own formula, of 6 low-index faces that aren't polar, each in its smallest cell. In rev-vdW-DF2's tests of this slab with Cl, CO and an adatom, a finer k-mesh than the energies' moved an energy of adsorption by up to 0.02 eV (1.1%), a wider cell (where the site was the same) by 0.01 eV (0.6%), and more held layers by 0.07 eV (3.0%), where the percentages are of those energies' mean size. Its low work function can bring the program's warning of density in the vacuum, but 7.5 Å more vacuum moved the energies of NH₃, NH₂ and Br by at most 0.001 eV (0.1% of their binding). Vibrations are taken on a rigid slab, so by the reduced mass the stretch of a bond to one of its N, other than H's, can be a quarter or more too low.", "method": "Plane-wave PAW DFT in our DFT code. rev-vdW-DF2 made the structures and vibrations, from starts that learned potentials proposed, and r²SCAN+rVV10, optB88-vdW and RPBE are single points on those structures. optB88-vdW is close kin to rev-vdW-DF2, so their agreement shows little, and RPBE has no dispersion, so it binds large fragments too weakly. A star marks what is adsorbed. Each fragment is alone in its cell on a clean face, where a film that grows is crowded and rough. Energies are electronic, with no zero-point energy unless they say so. The slab is Hf40N40, with its lowest 40 atoms held, in a cell of 1.03 nm² by 22.5 Å, with a dipole correction. Its k-mesh is 2×2 shifted for structures and 3×3 for energies, which are extrapolated from a Gaussian smearing of 0.2 eV. Each energy had a search for lower electronic states. rev-vdW-DF2's also tested for a magnet, and the other methods have spin only where it found one. Wavenumbers are with the slab held still, so by the reduced mass the stretch of a bond to one of its atoms is too low, by up to about half where that atom is much the lighter. Reactants and products are each at their lowest found, and apart, from runs that aren't among those timed here. Free molecules and solids were relaxed in rev-vdW-DF2 too, in cells and meshes of their own, and each method has one cutoff for them and the slab. Atoms count as bonded within 1.22 times the sum of their covalent radii plus 0.1 Å, and hollows of different stacking aren't told apart.", "search": "The learned potential PET-MAD began 18 scans and 40 guesses with the bonds half made, and refined the lowest, which it also tried at 24 other places. Another learned potential climbed from 32 copies of the lowest tops. DFT tried 2 of the lowest paths, and a lower one may exist. Moves between sites and conformers are taken to be faster than the step. One calculator jumped between all these structures, which is the likely cause of any warning on its trajectory's energy.", "known_errors": ["Against 15 barriers of small molecules on Ru, Rh, Ir and NiAl, derived from measurements (three are those of functionals that match molecular beams, one of them RPBE), the mean absolute error was 0.41 eV (46% of the mean size) in rev-vdW-DF2, 0.50 (55%) in r²SCAN+rVV10, 0.35 (39%) in optB88-vdW and 0.16 (18%) in RPBE. On average rev-vdW-DF2 put the 7 from the gas 0.56 eV (77%) too low, the 5 splittings on the surface 0.29 eV (31%) too low and the 3 recombinations 0.28 eV (22%) too high. In rev-vdW-DF2, 29 differences between them of over 0.2 eV (0.87 on average) were 58% off, and 86% had the right sign. So rev-vdW-DF2 missed our pass mark (0.2 eV and 25%, with differences under 50% off and 85% right in sign). RPBE met it. Trends between faces are barely tested. No measured case had a halogen, a precursor or a large ligand, or was on Mo or a silicide.", "A random 162 steps were searched again on PET-MAD alone, about three times as hard and from another seed. In rev-vdW-DF2 its top was over 0.1 eV lower (about 14% of a typical barrier) in 24, and that much higher in 11. Only 10 of the lower ones were converged saddles that lead to the products, and those were at most 0.5 eV lower.", "As a test of the program alone, VASP made r²SCAN+rVV10 single points on the same structures for 1099 steps of smaller fragments without spin. Its barriers differed from our DFT code's by a mean 0.004 eV (0.6% of their mean size), and by at most 0.03."], "outcome": "The top is a saddle that was converged on DFT's forces, with a negative curvature along its mode. DFT relaxations from its two sides gave the structures before and after it. Those could stop at 0.05 eV/Å, so either may be a shelf and no true minimum.", "top_above_the_reactants_eV": {"rev-vdW-DF2": 0.23, "r²SCAN+rVV10": 0.28, "optB88-vdW": 0.19, "RPBE": 0.22, "range": "0.09 eV, 39% of their mean size (0.09 eV without RPBE)"}, "top_above_the_free_molecule_eV": {"rev-vdW-DF2": -1.21, "r²SCAN+rVV10": -1.32, "optB88-vdW": -1.31, "RPBE": -0.4, "range": "0.92 eV, 87% of their mean size (0.11 eV without RPBE)", "signs": "agree"}, "reaction_energy_eV": {"rev-vdW-DF2": -2.72, "r²SCAN+rVV10": -3.13, "optB88-vdW": -2.89, "RPBE": -2.78, "range": "0.41 eV, 14% of their mean size (0.41 eV without RPBE)", "signs": "agree"}, "rates": {"about": "By transition-state theory, at kT/h over the highest in free energy of the top and the two sides, with no tunnelling, diffusion or count of equivalent paths. Where two fragments meet, a constant is per site, and is to be multiplied by both coverages. The adsorbate's atoms vibrate harmonically on a rigid slab, with imaginary modes and those under 50 cm⁻¹ raised to that, which understates the entropy of what is loosely bound.", "°C": [200, 300, 400], "forward": {"rev-vdW-DF2_zero_point_change_to_the_top_eV": -0.1, "rev-vdW-DF2_prefactor_over_the_top_at_300_°C_per_s": "1.3e+13", "log10_rate_constant_per_s": {"rev-vdW-DF2": [11.6, 12.0, 12.2], "r²SCAN+rVV10": [11.2, 11.6, 11.9], "optB88-vdW": [12.1, 12.4, 12.6], "RPBE": [11.8, 12.1, 12.3], "range": [0.9, 0.8, 0.7], "range_without_RPBE": [0.9, 0.8, 0.7]}}, "backward": {"rev-vdW-DF2_zero_point_change_to_the_top_eV": 0.0, "rev-vdW-DF2_prefactor_over_the_top_at_300_°C_per_s": "1.6e+13", "log10_rate_constant_per_s": {"rev-vdW-DF2": [-18.3, -12.8, -8.9], "r²SCAN+rVV10": [-23.1, -16.8, -12.3], "optB88-vdW": [-19.6, -13.9, -9.8], "RPBE": [-18.8, -13.2, -9.2], "range": [4.8, 4.0, 3.4], "range_without_RPBE": [4.8, 4.0, 3.4]}}, "from_the_gas": {"about": "Of an ideal gas that is trapped at every collision, and then either leaves or takes this step, on 15 sites a nm².", "collisions_per_site_and_s_at_10_Pa": [14000.0, 13000.0, 12000.0], "log10_chance_per_collision": {"rev-vdW-DF2": [0.0, 0.0, 0.0], "r²SCAN+rVV10": [0.0, 0.0, 0.0], "optB88-vdW": [0.0, 0.0, 0.0], "RPBE": [-0.1, -0.4, -0.8], "range": [0.1, 0.4, 0.8], "range_without_RPBE": [0.0, 0.0, 0.0]}}}, "in_rev-vdW-DF2": {"apart": {"N2H4*": "N to 1 Hf (×2)", "NH2*": "N to 2 Hf"}, "along_the_path": {"before": {"eV_against_the_top_on_the_structures_mesh": -0.22, "parting_N1–N4_Å": 1.46, "bonded": "N to 1 Hf (×2)"}, "top": {"eV_against_the_top_on_the_structures_mesh": 0.0, "parting_N1–N4_Å": 1.69, "bonded": "N to 1 Hf (×2)"}, "after": {"eV_against_the_top_on_the_structures_mesh": -2.86, "parting_N1–N4_Å": 3.32, "bonded": "N to 1 Hf (×2)"}}, "at_the_top": {"bonds_to_the_slab_Å": {"N1–Hf(s)": [2.37], "N4–Hf(s)": [2.37]}, "own_bonds_Å": {"N1–H2": 1.03, "N1–H3": 1.03, "N1–N4": 1.69, "N4–H5": 1.03, "N4–H6": 1.03}, "bader_charge_e": -0.31, "bader_charges_e": {"N1": -0.82, "H2": 0.34, "H3": 0.33, "N4": -0.82, "H5": 0.33, "H6": 0.34}, "work_function_eV": {"clean": 2.87, "with_it": 2.52}, "d_band_centre_of_the_bonded_atoms_when_clean_eV": 1.44, "largest_move_of_a_slab_atom_Å": 0.1, "wavenumbers_cm-1": "689i 122 131 152 301 353 452 493 922 968 1032 1084 1463 1482 3234 3247 3357 3359", "structure_Å": "N1 0.00 0.00 2.20; H2 -0.39 -0.53 2.99; H3 0.95 0.29 2.47; N4 -0.83 1.48 2.20; H5 -1.78 1.19 2.47; H6 -0.44 2.01 2.99; Hf(s) 0.09 -0.78 -0.05; Hf(s) -0.92 2.25 -0.05"}}, "notes": ["No barrier was sought between the gas and its adsorbed state."], "run_times": ["a search for a fragment's poses with the learned potential PET-MAD (86 atoms): 114 s on 16 vCPUs (Intel Xeon).", "a search for a step's saddles with the learned potential PET-MAD (86 atoms): 788 s on 16 vCPUs (AMD EPYC).", "rev-vdW-DF2 search for a saddle and its ends in our DFT code, with the learned potential PET-MAD choosing the steps (86 atoms): 1,044 s on 16 vCPUs (Intel Xeon).", "rev-vdW-DF2 relaxation of a slab in our DFT code (80 atoms): 41 s on 16 vCPUs (AMD EPYC).", "rev-vdW-DF2 single point on a slab in our DFT code, with a search for lower electronic states, 3 runs (80 to 86 atoms): 29 to 917 s each on 16 vCPUs (AMD EPYC, Intel Xeon).", "r²SCAN+rVV10 single point on a slab in our DFT code, with a search for lower electronic states, 2 runs (80 to 86 atoms): 249 to 399 s each on 16 vCPUs (AMD EPYC, Intel Xeon).", "optB88-vdW single point on a slab in our DFT code, with a search for lower electronic states, 2 runs (80 to 86 atoms): 125 to 164 s each on 16 vCPUs (Intel Xeon).", "RPBE single point on a slab in our DFT code, with a search for lower electronic states, 2 runs (80 to 86 atoms): 51 to 64 s each on 16 vCPUs (AMD EPYC, Intel Xeon).", "searches for saddles and their ends with a learned potential, and not DFT (86 atoms): 15 s on one shared H100.", "rev-vdW-DF2 force constants of an adsorbate by finite differences in our DFT code (86 atoms): 628 s on 16 vCPUs (AMD EPYC)."]}